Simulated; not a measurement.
{"formula": "Zr3O", "space_group": "R-3c", "property": "barrier to an atom's migration", "of": {"atom": "O", "mechanism": "vacancy", "path": "the easiest"}, "method": {"name": "r²SCAN in a supercell, on paths from nudged elastic bands in the learned potential PET-MAD", "program": "The DFT code, with UPET 0.3.1 and ASE 3.30 for the paths"}, "notes": ["The barrier is the least energy, above the lowest form of one isolated vacancy, at which the hops that were found join into an endless path. The energy to make the vacancy, its binding to other defects, and zero-point motion are left out.", "The supercell has 64 atoms and repeats every 11.3 Å, with the crystal's lattice held. The vacancy is neutral, since the crystal is a metal.", "The potential's own values and the size corrections come from structures that the learned potential PET-MAD relaxed and DFT didn't. The potential was trained on r²SCAN.", "Each energy has its own size correction, for the strain between the defect and its periodic copies, which the potential finds in a cell of 256 atoms.", "The search follows a limited number of forms and hops, and can miss a lower path.", "Fixed settings of the search for hops, unless a run says otherwise: BFGS relaxes the defect's forms to 0.015 eV/Å or for 150 steps, whichever comes first. A band starts with 5 to 9 images between its ends, and has springs of 1 eV/Å² and the improved tangent. FIRE moves it to 0.3 eV/Å or for 25 steps, and then, with its top image climbing and looser limits for the others, to 0.04 eV/Å or for 80 steps. A band that passes a resting place is split there. A top image that hasn't settled is then moved on its own, by BFGS. A hop is given up if its ends relax to other places, if over 0.12 eV/Å is left on its top image, or if an atom jumps over 2.2 Å between images. In a larger cell BFGS relaxes each form and saddle to 0.01 eV/Å or for 110 steps, with a saddle kept from moving along its band. Any band still running 120 minutes into the search is stopped, and so is any relaxation at 180 minutes.", "Fixed settings of DFT's correction of a hop: it takes up to 10 quasi-Newton steps, which start from the potential's force constants and move no atom over 0.2 Å. They end once the next is predicted to change the energy by under 0.02 eV, or 0.06 after the last that is allowed, and that change is added. A saddle whose first forces reach 0.15 eV/Å (rms) is also tested by a step off it."], "values": {"barrier_eV": 2.08, "path_crosses_the_crystal": "in all three directions", "hops_calculated_in_DFT": [{"between": "two O sites", "length_Å": 4.17, "direction": "along ⟨2 −2 1⟩", "saddle_above_the_lowest_form_eV": 2.08}], "neighbours_of_the_moving_atom": {"at_the_limiting_saddle": "3 Zr at 2.03 Å", "nearest_other_atom_there": "Zr at 2.81 Å", "nearest_Zr_there_had_they_not_moved": "1.76 to 1.91 Å", "nearest_Zr_when_it_is_on_its_lattice_site": "6 at 2.27 Å"}, "size_correction_in_the_barrier_eV": -0.02, "by_the_learned_potential_alone": {"barrier_eV": 2.13, "energies_along_the_limiting_hop_without_size_correction_eV": [0.0, 0.52, 1.58, 2.14, 1.21, 0.89, 1.01, 1.59, 2.11, 1.09, 0.0], "limiting_hop_bows_by_Å": 0.9}}, "structure": {"cell": {"a": 5.656, "c": 15.581}, "sites": [["Zr", "18e", 0.3419, 0, 0.25], ["O", "6b", 0, 0, 0]], "relaxed_in": "r²SCAN", "starting_structure": "a measured one from the Crystallography Open Database"}, "ground_state": {"method": "r²SCAN", "program": "dft", "energy_above_hull_meV_per_atom": 0, "magnetic_order": "none"}, "notes_on_the_results": {"notes": ["For the vacancy, DFT's energy is that of a structure which the potential relaxed and DFT didn't, since DFT's forces on it were already small.", "In the potential, and before any correction for the cell's size, the limiting hop has a resting place on the way, 1.26 eV below the saddle.", "On the potential's vacancy and saddle, r²SCAN found forces of 0.09 eV/Å (rms). Relaxing the saddle in r²SCAN moved atoms by up to 0.07 Å. That took 1 step for the saddle.", "In the supercell the potential has 2.14 eV for the saddle that limits its own easiest path, and on the same structures, with no atom moved, a second potential, PET-OMat, has 1.91 eV."]}, "run_times": {"this_property": ["The learned potential PET-MAD, relaxations and nudged elastic bands for a vacancy's hops (63 atoms, at least 2 paths, minima and saddles relaxed again with 255 atoms): 4.5 min on 16 vCPUs (AMD EPYC).", "The learned potential PET-MAD, finite-difference Hessian to precondition DFT's steps, 2 runs (63 atoms): 56 to 58 s each on 4 vCPUs (AMD EPYC).", "r²SCAN single point, 3 runs (63 atoms, 4×4×4 k-mesh): 55 s to 13 min each on 16 vCPUs (Intel Xeon), summing to 18 min.", "Together these used 6.0 vCPU-hours."]}}